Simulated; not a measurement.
{"formula": "ZrS2", "space_group": "P-3m1", "property": "phonon-limited carrier mobility", "of": {"carriers": "holes"}, "method": {"name": "Iterated Boltzmann equation with all phonons and electron–phonon matrix elements in PBEsol at the structure given, dipoles and quadrupoles included, on bands that our own script fitted to HSE06's, with spin–orbit coupling in the bands but not in the permittivities", "program": "ABINIT 10.8.3, and our DFT code for HSE06's bands", "known_error": "It leaves out defects, dopants and two-phonon scattering, and in our tests on ten mobilities it gave 0.7 to 3.2 times the measured value, and typically 1.7 times."}, "notes": ["The conductivity mass is the harmonic mean over three axes.", "Values without an axis are means over directions.", "The phonon that bends the layers is hard to interpolate, and our own script may have corrected it, which moved that phonon by 15 to 27% in two tests.", "The acoustic phonons' share is that of the resistivity's mean over directions, on the coarser mesh of wavevectors.", "The remaining notes are on the crystal's structure and ground state.", "The gap in r²SCAN+rVV10 is typically 20 to 30% too narrow, by our tests."], "caution": "Some of these results are doubtful; see the notes after them.", "structure": {"cell": {"a": 3.674, "c": 5.862}, "sites": [["Zr", "1a", 0, 0, 0], ["S", "2d", "1/3", "2/3", 0.2461]], "relaxed_in": "r²SCAN+rVV10", "starting_structure": "a calculated one from the Materials Project"}, "values": {"drift_mobility_300K_cm2_per_V_s": 26, "drift_mobility_by_axis_300K_cm2_per_V_s": {"a": 11, "c": 57}, "weighted_mobility_300K_cm2_per_V_s": 120, "diffusion_coefficient_300K_cm2_per_s": 0.67, "momentum_relaxation_time_300K_fs": 12, "acoustic_branches_share_of_resistance_to_nearest_5_percent": 20, "conductivity_mass_300K_in_electron_masses": 0.8, "conductivity_mass_by_axis_300K_in_electron_masses": {"a": 3.0, "c": 0.33}, "density_of_states_mass_of_all_valleys_300K_in_electron_masses": 2.8, "effective_density_of_states_300K_1e19_per_cm3": 12, "modelled_seebeck_coefficient_at_1e18_per_cm3_300K_microvolt_per_K": 540, "modelled_highest_power_factor_300K_microwatt_per_cm_K2": 8.0, "electronic_permittivity": 8.2, "static_permittivity": 37.3, "highest_phonon_energy_meV": 43}, "ground_state": {"method": "r²SCAN+rVV10", "program": "our DFT code", "energy_above_hull_meV_per_atom": 0, "magnetic_order": "none"}, "notes_on_the_results": {"notes": ["The holes lie in six valleys near k = (0.06, 0, 0) in the cell's reciprocal vectors. The valleys' places and number are PBEsol's.", "The permittivities are PBEsol's, with its gap widened by 0.88 eV, as much as HSE06 widens it between PBEsol's edges. With so large a part from the lattice, this calculation tends to overstate the static permittivity, sometimes twofold or more. 1/ε∞ − 1/ε₀, together with the polar phonons' energy, sets how strongly those of long wavelength scatter. At shorter wavelengths the scattering keeps more of PBEsol's own screening.", "The Seebeck coefficient and the power factor are from a model with these carriers alone, in which the conductivity is a power of the energy, fitted to the Boltzmann equation's solution. The power factor is the highest within the doping that the model covers, at about 7 × 10¹⁹ per cm³. The model leaves out scattering by dopants, screening by their carriers, and phonon drag. In our tests on 19 samples of seven crystals, within the doping that it covers, the model gave 0.3 to 1.4 times the measured Seebeck coefficients, and typically 0.8 times. It gave 1.2 to 6 times four measured power factors. With a third as many wavevectors the power factor is 21% higher.", "With PBEsol's own bands (conductivity mass 0.8 mₑ) and electronic permittivity (10.0), the mobility would be about the same. With a third as many wavevectors for the carriers, the mobility is 21% higher, so a finer mesh would probably lower it further. That is for the mean. The coarser mesh gives 13 in the basal plane and 69 along c.", "The mobility across the layers, which are taken as perfectly stacked, may be far too high. In the one crystal that we tested, the electrons' came out at five to seven times the measured one."]}, "run_times": {"this_property": ["ABINIT, PBEsol search for band valleys with its ground state (3 atoms, bands with spin–orbit coupling): 95 s on 32 vCPUs (Intel Xeon).", "ABINIT, PBEsol DFPT electron–phonon coupling with its ground state and iterative Boltzmann mobilities (3 atoms, 75-point q-mesh, k-meshes up to 36×36×42 near the band edge, bands with spin–orbit coupling): 19 min on 60 vCPUs (Intel Xeon)."]}}